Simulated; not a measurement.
{"formula": "ScZr3Co2", "space_group": "Pmc2_1", "property": "orbital make-up of the electronic states", "method": {"name": "r²SCAN, with Löwdin's projections of the states", "program": "our DFT code", "known_error": "In our tests on 61 crystals, our DFT code and VASP agreed within 0.05 eV on a centre and 1 point on a share nine times in ten, but another choice of orbitals often changes a share by 10 to 60% of itself, and typically moves a centre by 0.1 eV, or by 0.3 for an early metal's d and 0.7 for a metal's p."}, "notes": ["Our DFT code projects the states on free atoms' orbitals, made orthogonal by Löwdin's method, and our own script averages over energy, so counts and shares are approximate.", "A shell's centre is the mean energy of the middle 80% of its filled states, over all its element's atoms, and its marks are the means around their 10% and 90% points. Its count includes its share of the bonds, so a formally empty shell has one too.", "Energies are from the Fermi level, and states are counted down to −12 eV, or −17 for Sc 3d and Zr 4d. A shell may have gaps between its marks, so its centre is a mean and needn't be a level. Weight in a distant band can pull a mark far out, and the centre too.", "Densities of states are of both spins, and are converged to about 5%, except beside narrow peaks and in dips. Those at the Fermi level are averaged over about 0.1 eV, so beside a steep edge they take in its tail.", "The rest of the states lies in shells that aren't named, such as most elements' outer s, or in no orbital, as between the atoms. Most metals' empty p shells aren't projected on, so their neighbours' counts and shares take in part of that weight.", "The d shell of Sc is wide enough to take in part of the neighbours' states, so its weight in the filled states and at the Fermi level can be too high.", "The remaining notes are on the crystal's structure and ground state.", "r²SCAN puts the magnetic metals Cr, Fe and Co too low in energy beside many of their compounds, so one that has been made can seem unstable, most of all where that element is among its competing phases.", "r²SCAN can give a metal moments that are too large, or that the real one lacks, and can choose the wrong order."], "structure": {"cell": {"a": 3.243, "b": 8.767, "c": 8.045}, "sites": [["Sc", "2a", 0, 0.075, 0], ["Zr", "2a", 0, 0.2811, 0.3509], ["Zr", "2b", 0.5, 0.2061, 0.6677], ["Zr", "2b", 0.5, 0.4427, 0.0217], ["Co", "2a", 0, 0.4275, 0.748], ["Co", "2b", 0.5, 0.065, 0.2754]], "relaxed_in": "r²SCAN", "starting_structure": "a calculated one from the Alexandria database"}, "values": {"filled_shells": {"Sc 3d": {"electrons_per_atom": 1.8, "centre_eV": -1.55, "lower_mark_eV": -3.1, "upper_mark_eV": -0.2}, "Zr 4d": {"electrons_per_atom": 3.2, "centre_eV": -1.8, "lower_mark_eV": -3.4, "upper_mark_eV": -0.3}, "Co 3d": {"electrons_per_atom": 7.9, "centre_eV": -2.1, "lower_mark_eV": -3.1, "upper_mark_eV": -1.1}}, "states_at_the_fermi_level_per_eV_per_atom": 0.93, "mean_states_per_eV_per_atom_in_ranges_from_the_fermi_level": {"−1.5 to 0 eV": 1.06, "−0.3 to 0 eV": 0.93, "0 to 0.3 eV": 0.78, "0 to 1.5 eV": 0.99}, "shares_at_the_fermi_level_percent": {"Zr 4d": 50, "Co 3d": 17, "Sc 3d": 16, "the rest": 17}, "states_at_the_fermi_level_per_eV_per_atom_of_its_element": {"Sc 3d": 0.86, "Zr 4d": 0.93, "Co 3d": 0.48}}, "ground_state": {"method": "r²SCAN", "program": "our DFT code", "energy_above_hull_meV_per_atom": 106, "magnetic_order": "antiferromagnetic"}, "notes_on_the_results": {"notes": ["Within 1.5 eV of the Fermi level the density of states, per eV and atom and averaged over about 0.1 eV, is highest (1.90) at the lower end of that range. Within 1.5 eV of the Fermi level it is lowest (0.60) at +0.25 eV."]}, "run_times": {"this_property": ["Our DFT code, r²SCAN single point with density of states (12 atoms, 220 k-points, 1,280-point k-mesh for the density of states, spin-polarised): 5.3 min on 16 vCPUs (AMD EPYC)."]}}